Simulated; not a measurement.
{"formula": "FePd5", "space_group": "P-62m", "property": "shifts of the vibrations at Γ with pressure", "method": {"name": "harmonic modes at Γ, from force constants by displacements in r²SCAN, in cells with 2% less and more volume, with the shape and atoms relaxed, in the same magnetic order", "program": "The DFT code, with our own scripts for the modes and their slopes", "known_error": "In our only test on a metal, Sb, the slope was nearly twice the measured one, while in 14 insulators without moments, half of 62 measured slopes, all under 10 cm⁻¹ per GPa, were met within 0.4."}, "notes": ["A Grüneisen parameter is −d ln ν/d ln V, and a slope is that times the frequency over the bulk modulus, both at zero pressure and 0 K.", "In our tests, two codes' Grüneisen parameters differed by up to 0.15 for lines above 170 cm⁻¹, and mostly by up to 0.4 for those from 90 to 150, and none under 90 was compared. For a line near 90 cm⁻¹ that pressure softens fast, they were −5.9 and −4.4.", "In our tests on 20 non-magnetic metals in r²SCAN, 1.5 times the k-points along each axis changed the highest line's Grüneisen parameter by 3% or less in 18, and by 10 and 14% in the other two.", "The k-points can move a metal's low modes far: in our tests a denser mesh raised one by half in one metal, and made a large imaginary one real in another.", "The remaining notes are on the crystal's structure and ground state.", "r²SCAN puts the magnetic metals Cr, Fe and Co too low in energy beside many of their compounds, so one that has been made can seem unstable, most of all where that element is among its competing phases.", "r²SCAN can give a metal moments that are too large, or that the real one lacks, and can choose the wrong order."], "caution": "Some of these results are doubtful; see the notes after them.", "values": {"highest_mode_slope_cm-1_per_GPa": 3.1, "highest_mode_gruneisen_parameter": 2.55, "least_gruneisen_parameter_of_modes_from_50_cm-1": 2.3, "modes": [{"frequency_cm-1": 99, "symmetry": "E′", "allowed_in": "Raman and infrared", "gruneisen_parameter": 2.3, "slope_cm-1_per_GPa": 1.3, "kinetic_energy_and_motion": "Pd 92%"}, {"frequency_cm-1": 138, "symmetry": "E″", "allowed_in": "Raman", "gruneisen_parameter": 2.6, "slope_cm-1_per_GPa": 1.9, "kinetic_energy_and_motion": "Pd 100%"}, {"frequency_cm-1": 144, "symmetry": "E′", "allowed_in": "Raman and infrared", "gruneisen_parameter": 3.7, "slope_cm-1_per_GPa": 2.9, "kinetic_energy_and_motion": "Fe 79%, Pd 21%"}, {"frequency_cm-1": 147, "symmetry": "A2″", "allowed_in": "infrared", "gruneisen_parameter": 3.3, "slope_cm-1_per_GPa": 2.6, "kinetic_energy_and_motion": "Fe 88%"}, {"frequency_cm-1": 151, "symmetry": "A1″", "allowed_in": "neither Raman nor infrared", "gruneisen_parameter": 2.4, "slope_cm-1_per_GPa": 2.0, "kinetic_energy_and_motion": "Pd 100%"}, {"frequency_cm-1": 164, "symmetry": "E′", "allowed_in": "Raman and infrared", "gruneisen_parameter": 2.5, "slope_cm-1_per_GPa": 2.3, "kinetic_energy_and_motion": "Pd 97%"}, {"frequency_cm-1": 181, "symmetry": "A2′", "allowed_in": "neither Raman nor infrared", "gruneisen_parameter": 2.43, "slope_cm-1_per_GPa": 2.4, "kinetic_energy_and_motion": "Pd 100%"}, {"frequency_cm-1": 193, "symmetry": "A1′", "allowed_in": "Raman", "gruneisen_parameter": 2.33, "slope_cm-1_per_GPa": 2.4, "kinetic_energy_and_motion": "Pd 100%"}, {"frequency_cm-1": 203, "symmetry": "E′", "allowed_in": "Raman and infrared", "gruneisen_parameter": 2.47, "slope_cm-1_per_GPa": 2.7, "kinetic_energy_and_motion": "Pd 99%"}, {"frequency_cm-1": 223, "symmetry": "A2″", "allowed_in": "infrared", "gruneisen_parameter": 2.55, "slope_cm-1_per_GPa": 3.1, "kinetic_energy_and_motion": "Pd 97%"}], "bulk_modulus_GPa": 184, "percent_change_of_axes_for_1_percent_of_volume": {"a": 0.33, "c": 0.33}}, "structure": {"cell": {"a": 4.758, "c": 4.468}, "sites": [["Fe", "1a", 0, 0, 0], ["Pd", "2c", "1/3", "2/3", 0], ["Pd", "3g", 0.329, 0, 0.5]], "relaxed_in": "r²SCAN", "starting_structure": "a calculated one from the Alexandria database"}, "ground_state": {"method": "r²SCAN", "program": "dft", "energy_above_hull_meV_per_atom": 28, "magnetic_order": "ferromagnetic"}, "notes_on_the_results": {"notes": ["If it's really a metal, free electrons largely hide the infrared lines.", "A separate calculation of its harmonic spectrum, by frozen waves, found no imaginary mode at its own wavevectors.", "The remaining notes are on the crystal's structure and ground state.", "The crystal lies 28 meV per atom above another structure of this formula, one from Alexandria in space group Cmmm."]}, "run_times": {"this_property": ["r²SCAN relaxation in a fixed cell, 7 runs (6 atoms, 11×11×11 k-mesh, spin-polarised): from 12 s (1 step) to 22 s (3 steps) on 16 vCPUs (AMD EPYC), summing to 2.1 min.", "r²SCAN finite-difference Γ-point phonons with their ground state, 3 runs (6 atoms, 11×11×11 k-mesh, spin-polarised): 4.9 to 6.9 min each on 16 vCPUs (Intel Xeon), summing to 18 min.", "Together these used 5.5 vCPU-hours."]}}